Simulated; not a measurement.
{"formula": "Pd5SbSe2", "space_group": "I4/mmm", "property": "plasma frequency and Fermi velocity", "method": {"name": "r²SCAN+rVV10", "program": "The DFT code and BoltzTraP2 26.3.1", "known_error": "In our tests on 28 metals, its plasma frequencies missed the measured ones by 13% in the median and were mostly too high, most of all in the magnets Fe and FeSn, at 1.7 and 2.6 times the measured."}, "notes": ["BoltzTraP2 interpolated the bands from 157 irreducible k-points. The sums over the Fermi surface are at 300 K, without spin–orbit coupling. The plasma frequency is Drude's, unscreened. All electrons are taken to have one mean free path λ, which isn't calculated. Correlations that make electrons heavier are left out."], "values": {"plasma_frequency_eV": 3.99, "rms_fermi_velocity_1e5_m_per_s": 4.52, "resistivity_times_mean_free_path_1e-16_ohm_m2": 14.4, "lowest_plasma_frequency_eV": 2.43, "highest_plasma_frequency_eV": 4.57, "resistivity_times_mean_free_path_along_best_axis_1e-16_ohm_m2": 11.0, "resistivity_times_mean_free_path_along_worst_axis_1e-16_ohm_m2": 37.9}, "structure": {"cell": {"a": 4.07, "c": 17.718}, "sites": [["Pd", "2a", 0, 0, 0], ["Pd", "8g", 0, 0.5, 0.1085], ["Sb", "2b", 0, 0, 0.5], ["Se", "4e", 0, 0, 0.1899]], "relaxed_in": "r²SCAN+rVV10", "starting_structure": "a calculated one from the Alexandria database"}, "ground_state": {"method": "r²SCAN+rVV10", "program": "dft", "energy_above_hull_meV_per_atom": 69, "magnetic_order": "none"}, "notes_on_the_results": {"notes": ["The plasma frequency is 4.57 eV in the ab plane and 2.43 along c, with a root mean square of 3.99. On their own k-mesh, these sums have 0.55 states per eV and atom at the Fermi level.", "The resistivity times λ is 11.0 × 10⁻¹⁶ Ω m² in the ab plane and 37.9 along c, with a harmonic mean of 14.4."]}, "run_times": {"this_property": ["r²SCAN+rVV10 single point with band energies (8 atoms, 400 k-points, bands at 60 k-points): 16 s on 4 vCPUs (AMD EPYC).", "r²SCAN+rVV10 single point with band energies, 2 runs (8 atoms, 400 k-points): 9 s (bands at 157 k-points) and 16 s (bands at 320 k-points) on 16 vCPUs (AMD EPYC).", "BoltzTraP2, band interpolation and Boltzmann transport, 2 runs (8 atoms): 5 s (5 bands, 60 irreducible k-points) and 5 s (6 bands, 157 irreducible k-points) on 4 vCPUs (AMD EPYC).", "Together these used 8.4 vCPU-minutes."]}}